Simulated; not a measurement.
{"step": "cyclo[C(CH3)CH2CH2CHCH]* → MeCpH* + H*", "abbreviations": {"MeCpH": "1-methylcyclopentadiene, C6H8"}, "face": "Ir(111)", "about": "Part of a network of reactions for the thermal atomic layer deposition of Ir on itself. The slab was cut from the crystal at rev-vdW-DF2's lattice (a = 3.859 Å), and is 11.1 Å thick, with its lowest 67% of atoms held. In rev-vdW-DF2's tests of this slab with Cl, CO and an adatom, a finer k-mesh than the energies' moved an energy of adsorption by up to 0.02 eV (1.0%), a wider cell (where the site was the same) by 0.05 eV (2.3%), and more held layers by 0.06 eV (2.9%), where the percentages are of those energies' mean size.", "method": "Plane-wave PAW DFT in our DFT code. rev-vdW-DF2 made the structures and vibrations, from starts that learned potentials proposed, and r²SCAN+rVV10, optB88-vdW and RPBE are single points on those structures. optB88-vdW is close kin to rev-vdW-DF2, so their agreement shows little, and RPBE has no dispersion, so it binds large fragments too weakly. A star marks what is adsorbed. Each fragment is alone in its cell on a clean face, where a film that grows is crowded and rough. Energies are electronic, with no zero-point energy unless they say so. The slab is Ir96, with its lowest 64 atoms held, in a cell of 1.03 nm² by 27.5 Å, with a dipole correction. Its k-mesh is 2×2 shifted for structures and 3×3 shifted for energies, which are extrapolated from a Gaussian smearing of 0.2 eV. Each energy had a search for lower electronic states. rev-vdW-DF2's also tested for a magnet, and the other methods have spin only where it found one. Wavenumbers are with the slab held still, so by the reduced mass the stretch of a bond to one of its atoms is too low, by up to about half where that atom is much the lighter. Reactants and products are each at their lowest found, and apart, from runs that aren't among those timed here. Atoms count as bonded within 1.22 times the sum of their covalent radii plus 0.1 Å, and hollows of different stacking aren't told apart.", "search": "The learned potential PET-MAD began 18 scans and 40 guesses with the bonds half made, and refined the lowest, which it also tried at 24 other places. Another learned potential climbed from 32 copies of the lowest tops. DFT tried 2 of the lowest paths, and a lower one may exist. Moves between sites and conformers are taken to be faster than the step. One calculator jumped between all these structures, which is the likely cause of any warning on its trajectory's energy.", "known_errors": ["Against 15 barriers of small molecules on Ru, Rh, Ir and NiAl, derived from measurements (three are those of functionals that match molecular beams, one of them RPBE), the mean absolute error was 0.41 eV (46% of the mean size) in rev-vdW-DF2, 0.50 (55%) in r²SCAN+rVV10, 0.35 (39%) in optB88-vdW and 0.16 (18%) in RPBE. On average rev-vdW-DF2 put the 7 from the gas 0.56 eV (77%) too low, the 5 splittings on the surface 0.29 eV (31%) too low and the 3 recombinations 0.28 eV (22%) too high. In rev-vdW-DF2, 29 differences between them of over 0.2 eV (0.87 on average) were 58% off, and 86% had the right sign. So rev-vdW-DF2 missed our pass mark (0.2 eV and 25%, with differences under 50% off and 85% right in sign). RPBE met it. Trends between faces are barely tested. No measured case had a halogen, a precursor or a large ligand, or was on Mo or a silicide.", "A random 162 steps were searched again on PET-MAD alone, about three times as hard and from another seed. In rev-vdW-DF2 its top was over 0.1 eV lower (about 14% of a typical barrier) in 24, and that much higher in 11. Only 10 of the lower ones were converged saddles that lead to the products, and those were at most 0.5 eV lower.", "As a test of the program alone, VASP made r²SCAN+rVV10 single points on the same structures for 1099 steps of smaller fragments without spin. Its barriers differed from our DFT code's by a mean 0.004 eV (0.6% of their mean size), and by at most 0.03."], "outcome": "The top is a saddle that was converged on DFT's forces, with a negative curvature along its mode. DFT relaxations from its two sides gave the structures before and after it. Those could stop at 0.05 eV/Å, so either may be a shelf and no true minimum.", "top_above_the_reactants_eV": {"rev-vdW-DF2": 0.28, "r²SCAN+rVV10": 0.22, "optB88-vdW": 0.39, "RPBE": 0.44, "range": "0.22 eV, 66% of their mean size (0.17 eV without RPBE)"}, "reaction_energy_eV": {"rev-vdW-DF2": -0.55, "r²SCAN+rVV10": -0.63, "optB88-vdW": -0.48, "RPBE": -0.37, "range": "0.26 eV, 51% of their mean size (0.15 eV without RPBE)", "signs": "agree"}, "rates": {"about": "By transition-state theory, at kT/h over the highest in free energy of the top and the two sides, with no tunnelling, diffusion or count of equivalent paths. Where two fragments meet, a constant is per site, and is to be multiplied by both coverages. The adsorbate's atoms vibrate harmonically on a rigid slab, with imaginary modes and those under 50 cm⁻¹ raised to that, which understates the entropy of what is loosely bound.", "°C": [200, 300, 400], "forward": {"rev-vdW-DF2_zero_point_change_to_the_top_eV": -0.12, "rev-vdW-DF2_prefactor_over_the_top_at_300_°C_per_s": "3.4e+12", "log10_rate_constant_per_s": {"rev-vdW-DF2": [10.8, 11.1, 11.4], "r²SCAN+rVV10": [11.4, 11.6, 11.8], "optB88-vdW": [9.5, 10.1, 10.5], "RPBE": [9.0, 9.7, 10.2], "range": [2.4, 1.9, 1.6], "range_without_RPBE": [1.9, 1.5, 1.3]}}, "backward": {"rev-vdW-DF2_zero_point_change_to_the_top_eV": -0.01, "rev-vdW-DF2_prefactor_over_the_top_at_300_°C_per_s": "7.4e+12", "log10_rate_constant_per_s": {"rev-vdW-DF2": [4.2, 5.7, 6.8], "r²SCAN+rVV10": [3.9, 5.5, 6.6], "optB88-vdW": [3.7, 5.3, 6.5], "RPBE": [4.3, 5.8, 6.9], "range": [0.6, 0.5, 0.4], "range_without_RPBE": [0.5, 0.4, 0.3]}}}, "in_rev-vdW-DF2": {"apart": {"cyclo[C(CH3)CH2CH2CHCH]*": "C to 1 Ir (×3)", "MeCpH*": "C to 1 Ir (×4)", "H*": "H to 1 Ir"}, "along_the_path": {"before": {"eV_against_the_top_on_the_structures_mesh": -0.28, "parting_C10–H12_Å": 1.13, "bonded": "C to 1 Ir (×3)"}, "top": {"eV_against_the_top_on_the_structures_mesh": 0.0, "parting_C10–H12_Å": 1.46, "bonded": "C to 1 Ir (×4); H to 1 Ir"}, "after": {"eV_against_the_top_on_the_structures_mesh": -0.66, "parting_C10–H12_Å": 2.58, "bonded": "C to 1 Ir (×4); H to 3 Ir"}}, "at_the_top": {"bonds_to_the_slab_Å": {"C5–Ir(s)": [2.19], "C6–Ir(s)": [2.27], "C8–Ir(s)": [2.12], "C10–Ir(s)": [2.32], "H12–Ir(s)": [1.64]}, "own_bonds_Å": {"C1–C5": 1.5, "C5–C6": 1.44, "C6–C8": 1.48, "C8–C10": 1.53, "C5–C13": 1.52, "C10–C13": 1.53}, "bader_charge_e": -0.0, "bader_charges_e": {"C1": 0.03, "C5": -0.05, "C6": -0.11, "C8": -0.08, "C10": -0.09, "C13": 0.05}, "work_function_eV": {"clean": 5.75, "with_it": 4.46}, "d_band_centre_of_the_bonded_atoms_when_clean_eV": -2.13, "largest_move_of_a_slab_atom_Å": 0.21, "wavenumbers_cm-1": "696i 88 124 151 208 251 262 313 343 427 437 486 587 629 725 814 867 869 894 924 946 979 1005 1021 1113 1135 1159 1186 1203 1254 1265 1353 1357 1406 1408 1426 2040 2864 2894 2931 2954 2955 2975 2980 2994", "structure_Å": "C1 0.00 0.00 3.04; H2 0.11 -1.04 2.71; H3 0.95 0.52 2.82; H4 -0.15 0.01 4.13; C5 -1.17 0.68 2.37; C6 -2.40 -0.01 2.11; H7 -2.54 -1.08 2.33; C8 -3.56 0.91 2.08; H9 -4.42 0.65 2.71; C10 -2.96 2.30 2.33; H11 -3.61 2.88 3.01; H12 -2.99 3.57 1.61; C13 -1.55 2.07 2.88; H14 -0.82 2.85 2.61; H15 -1.59 2.02 3.99; Ir(s) -1.30 0.52 0.19; Ir(s) -4.13 0.59 0.06; Ir(s) -2.75 2.94 0.12"}}, "run_times": ["a search for a fragment's poses with the learned potential PET-MAD (111 atoms): 272 s on 16 vCPUs (AMD EPYC).", "a search for a step's saddles with the learned potential PET-MAD (111 atoms): 896 s on 16 vCPUs (AMD EPYC).", "rev-vdW-DF2 search for a saddle and its ends in our DFT code, with the learned potential PET-MAD choosing the steps (111 atoms): 596 s on 16 vCPUs (AMD EPYC).", "rev-vdW-DF2 relaxation of a slab in our DFT code (96 atoms): 58 s on 16 vCPUs (AMD EPYC).", "rev-vdW-DF2 single point on a slab in our DFT code, with a search for lower electronic states, 3 runs (96 to 111 atoms): 30 to 492 s each on 16 vCPUs (AMD EPYC).", "r²SCAN+rVV10 single point on a slab in our DFT code, with a search for lower electronic states, 2 runs (96 to 111 atoms): 206 to 279 s each on 16 vCPUs (AMD EPYC).", "optB88-vdW single point on a slab in our DFT code, with a search for lower electronic states, 2 runs (96 to 111 atoms): 52 to 77 s each on 16 vCPUs (AMD EPYC).", "RPBE single point on a slab in our DFT code, with a search for lower electronic states, 2 runs (96 to 111 atoms): 39 to 58 s each on 16 vCPUs (AMD EPYC).", "searches for saddles and their ends with a learned potential, and not DFT (111 atoms): 18 s on one shared H100.", "rev-vdW-DF2 force constants of an adsorbate by finite differences in our DFT code, 3 runs (111 atoms): 758 to 843 s each on 16 vCPUs (AMD EPYC)."]}